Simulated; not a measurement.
{"step": "Si–C + NH₃ → Si–NH₂ + H–C, on a path that also includes another move of the atoms", "site": "a vacancy of O", "place": "0.4 Å into the amorphous SiO₂ from interface 2, the C face, (000-1), of 4H-SiC under SiO₂", "stack": "SiO₂ on the polar faces of 4H-SiC", "model": "The clean cell has 282 atoms and is 11.1 × 11.1 Å in the plane. It repeats 15 Å of 4H-SiC and 11 Å of amorphous SiO₂, with no vacuum. In the plane the 4H-SiC has r²SCAN's lattice constant (a = 3.078 Å). The film is one small, fully bonded network of about 2.2 g/cm³, which stands in for the glass. Interface 1 has 11 Si–O bonds to the film, with one C adatom on three Si. Interface 2 has eight C–Si and three C–O bonds to the film. The cell is one of 48 networks that were annealed by switching bonds under a model of springs, with eight H atoms on chosen sorts of site. The learned potential PET-MAD relaxed the lowest, and r²SCAN chose among eight for a low energy, a clean gap, a small field in the channel and a usual density. The cell was aged until 47 anneals and pushes with PET-MAD proposed nothing that r²SCAN put 0.01 eV lower. r²SCAN then relaxed its atoms and its period. A real interface has many local structures, and this is only one.", "method": "Plane-wave PAW DFT in our DFT code, with waves that fade out about a cutoff of 510 eV and end at 561, the one k-point (¼, ¼, ¼) and 0.01 eV of Gaussian smearing. A model of springs sketched routes for this step, with its possible partners and the sides from which they meet. PET-MAD and another learned potential followed those, and proposed 3 routes. The meta-GGA r²SCAN took a single point at each one's top, and relaxed the ends of each, with all atoms free in a fixed lattice. It ran a climbing-image nudged elastic band of five inner images on 3 of them, and the one with about the lowest top is given, with a preference for the named bonds and for low ends. The screened hybrid HSE06 then relaxed that route's ends and band again. The values in the double range-separated hybrid HISS are single points on HSE06's structures. The values in r²SCAN+rVV10 and the GGA RPBE are single points on r²SCAN's structures. The periodic images of each stage's fitted dipole are removed by this study's own model of layered dielectrics. Every functional's start, top and end were solved with a search for lower electronic states. This is one step at one site of one model, and another mechanism can be lower. The energies have no vibrations, tunnelling or temperature.", "known_errors": "Against 10 measured activation energies of H₂'s reaction with dangling bonds and of the H's loss, with zero-point terms, HSE06 was 0.35 eV off on average (16% of their size). That missed our marks, but beat predicting no change between like cases. The others' mean misses were: HISS 0.36 eV (17%), r²SCAN 0.39 eV (18%). At the Si and Ge of a channel, its barriers counted from H₂ in the gas were on average 0.33 eV too low (21%), and its energies to free an H atom 0.48 eV too high (18%). Some of the measured barriers count from H₂ dissolved in the oxide, which could move that first error by 0.1 eV (6%) either way. Those are all in Si, SiGe, SiC or SiO₂, and no other material's, passivant's or step's energy was checked. In 162 cases drawn at random, a wider search from another seed found a top over 0.1 eV lower in r²SCAN for 11, by up to 1.05 eV (65% of its barrier). In 124 cases, VASP's r²SCAN barrier on the same structures differed by 0.01 eV on average (0.9%). A site alone was relaxed once from the clean stack's structure, with no search for lower forms. ", "notes": ["In HSE06 and r²SCAN the top still has the start's bonds unstretched. They change between other images, where a top of their own wasn't climbed, and could be higher.", "In r²SCAN the program warned that an end may lie above its minimum, which would make the barrier from it too low."], "conventions": "The reaction energy is the end's less the start's. Each is this route's own local minimum, with the reactants or the products side by side, and their lowest form can lie well under it. Atoms keep their numbers in the clean stack, but for added ones and the site's own H, which follow those, and z runs across the layers. Each near atom is given in one periodic image, so a bond may cross the cell's edge. An IAO charge is an atom's charge in our DFT code's intrinsic atomic orbitals.", "bonds_in_HSE06": {"broken": ["C3–Si214", "N283–H286"], "formed": ["C3–H286", "Si214–N283"]}, "reaction_energy_eV": {"HSE06": -0.93, "HISS": -1.08, "r²SCAN": -0.88, "r²SCAN+rVV10": -0.87, "RPBE": -0.75}, "paths": {"HSE06": {"distance_along_it_angstrom": [0.0, 2.83, 4.74, 8.8, 12.91, 16.29, 19.18], "uncorrected_energy_eV": [0.0, 0.0, 0.04, 1.5, 1.81, 0.29, -0.93], "lengths_angstrom": {"C3–Si214": [2.03, 2.03, 2.02, 2.06, 2.06, 3.26, 3.25], "C3–H286": [7.39, 7.34, 7.05, 5.8, 3.94, 2.74, 1.08], "Si214–N283": [6.31, 6.39, 6.3, 4.42, 2.79, 1.76, 1.72], "N283–H286": [1.01, 1.01, 1.01, 1.01, 1.02, 1.01, 2.06]}}, "r²SCAN": {"distance_along_it_angstrom": [0.0, 3.05, 4.71, 8.04, 13.48, 16.87, 19.76], "uncorrected_energy_eV": [0.0, 0.03, -0.03, 0.97, 1.9, 0.14, -0.88], "lengths_angstrom": {"C3–Si214": [2.04, 2.04, 2.04, 2.07, 2.08, 3.22, 3.27], "C3–H286": [7.4, 6.32, 7.24, 6.51, 3.94, 2.66, 1.08], "Si214–N283": [6.3, 6.38, 6.23, 5.1, 2.79, 1.74, 1.72], "N283–H286": [1.01, 1.01, 1.01, 1.0, 1.02, 1.01, 2.06]}}}, "hydrogen's_vibrations_in_r²SCAN": {"moving_atoms_with_all_others_held": ["H286"], "harmonic_modes_per_cm": {"start": [841, 1248, 3462], "top": [961, 1241, 3356], "end": [945, 1046, 3068]}, "note": "The top's unstable mode needs atoms that are held here, so it isn't among these, and the top's zero-point term keeps a mode too many.", "zero_point_energy_to_add_eV": {"barrier": {"H": 0.001, "D": 0.0}, "reverse_barrier": {"H": 0.031, "D": 0.022}, "reaction_energy": {"H": -0.031, "D": -0.022}}}, "electrons_in_HSE06": {"gap of 4H-SiC, eV": 3.13, "start": {"iao_charges": {"N283": -0.84, "H284": 0.28, "H285": 0.28, "H286": 0.28, "C3": -1.05, "Si214": 1.62}, "localised orbitals over the valence edge of 4H-SiC": [{"eV": -0.61, "spin": "both", "filling": 1.0, "largest_shares": {"N283": 0.32}}]}, "top": {"iao_charges": {"N283": -0.83, "H284": 0.3, "H285": 0.26, "H286": 0.3, "C3": -1.03, "Si214": 1.61}}, "end": {"iao_charges": {"N283": -0.95, "H284": 0.32, "H285": 0.29, "H286": 0.18, "C3": -0.99, "Si214": 1.73}}}, "ends_in_HSE06": {"start": [{"atom": "N283", "bonds_angstrom": {"H286": 1.009, "H285": 1.01, "H284": 1.011}, "bond_angles_degrees": [105.8, 106.4, 106.7]}, {"atom": "H284", "bonds_angstrom": {"N283": 1.011}}, {"atom": "H285", "bonds_angstrom": {"N283": 1.01}}, {"atom": "H286", "bonds_angstrom": {"N283": 1.009}}, {"atom": "C3", "bonds_angstrom": {"Si17": 1.899, "Si18": 1.904, "Si20": 1.979, "Si214": 2.026}, "bond_angles_degrees": [93.6, 102.2, 104.2, 104.6, 107.7, 140.8]}, {"atom": "Si214", "bonds_angstrom": {"O261": 1.602, "O271": 1.64, "O242": 1.661, "C3": 2.026}, "bond_angles_degrees": [101.4, 102.5, 103.1, 105.5, 119.2, 121.9]}], "end": [{"atom": "N283", "bonds_angstrom": {"H285": 1.007, "H284": 1.011, "Si214": 1.723}, "bond_angles_degrees": [104.8, 109.5, 118.5]}, {"atom": "H284", "bonds_angstrom": {"N283": 1.011}}, {"atom": "H285", "bonds_angstrom": {"N283": 1.007}}, {"atom": "H286", "bonds_angstrom": {"C3": 1.082}}, {"atom": "C3", "bonds_angstrom": {"H286": 1.082, "Si18": 1.838, "Si20": 1.84, "Si17": 1.882}, "bond_angles_degrees": [99.6, 99.9, 112.2, 114.0, 114.6, 115.0]}, {"atom": "Si214", "bonds_angstrom": {"O271": 1.628, "O261": 1.631, "O242": 1.66, "N283": 1.723}, "bond_angles_degrees": [96.4, 99.6, 106.9, 107.7, 122.1, 126.3]}]}, "near_atoms_in_HSE06_angstrom": {"start": {"H286": [0.1, -1.89, -3.08], "N283": [0.53, -1.93, -2.17], "H284": [1.4, -1.41, -2.24], "H285": [-0.06, -1.38, -1.55], "H187": [-0.1, 0.0, 1.56], "O266": [1.49, -1.33, 0.35], "O260": [-0.68, 1.19, -1.66], "O246": [-2.4, -1.0, 0.24], "O251": [-0.67, -2.9, 0.31], "Si206": [0.84, -2.73, 0.83], "O275": [1.41, 2.42, -0.6], "Si212": [0.56, 2.21, -1.97], "Si216": [-1.67, 0.63, -2.83], "O242": [-2.94, 1.48, 0.21], "Si201": [-3.3, 0.11, 1.02], "O223": [-2.66, -0.55, -2.38], "Si17": [-1.33, 1.24, 3.22], "Si214": [-2.28, 2.89, 0.78], "C3": [-1.07, 2.93, 2.4], "O261": [-1.86, 3.72, -0.53], "C13": [-3.02, 0.65, 2.75], "O269": [-0.69, 0.12, -4.02], "Si20": [0.76, 3.47, 2.95], "Si208": [-0.78, 4.63, -1.31], "O265": [-2.52, -3.13, -2.77], "O273": [0.28, 5.0, -0.17], "O280": [1.8, -0.4, -4.89], "O271": [-3.59, 3.7, 1.33], "C32": [-1.3, 1.25, 5.12], "O239": [1.9, -3.55, -4.07], "H185": [-1.33, -5.22, 1.61], "O272": [3.76, -1.8, -3.8], "Si18": [-2.15, 4.2, 3.33], "C8": [1.26, 5.26, 2.49], "C14": [-3.85, 3.69, 2.75], "C4": [-1.31, -5.18, 2.71], "O221": [-0.6, -4.1, -4.41], "C35": [0.81, 3.47, 4.95], "Si217": [0.78, -3.83, -5.21], "C33": [-2.14, 4.19, 5.18]}, "top, those over 0.1 Å from the start": {"H286": [0.0, 0.0, 0.0], "N283": [-0.58, 0.75, 0.37], "H284": [-1.13, 1.0, -0.43], "H285": [0.06, 1.52, 0.5], "H187": [-0.17, -0.1, 1.76], "O260": [-0.61, 1.33, -2.03], "O246": [-2.59, -1.04, 0.19], "O251": [-0.68, -2.77, 0.25], "O275": [1.52, 2.47, -0.79], "Si212": [0.66, 2.33, -2.18], "Si216": [-1.59, 0.6, -3.08], "O242": [-3.19, 1.53, 0.23], "O223": [-2.56, -0.54, -2.48], "O261": [-1.84, 3.59, -0.59], "O269": [-0.54, -0.04, -4.13], "O273": [0.22, 4.93, -0.12], "O280": [1.9, -0.41, -4.97], "O271": [-3.57, 3.8, 1.32], "O239": [1.83, -3.4, -3.96], "O272": [3.86, -1.82, -3.87]}, "end, those over 0.1 Å from the start": {"H286": [-0.89, 3.31, 1.71], "N283": [-1.45, 1.71, 0.54], "H284": [-1.42, 0.91, -0.09], "H285": [-0.54, 2.13, 0.46], "O266": [1.55, -1.48, 0.26], "O260": [-0.58, 1.03, -1.81], "O246": [-2.65, -0.95, 0.2], "O251": [-0.74, -2.69, 0.23], "Si216": [-1.57, 0.48, -2.98], "O242": [-3.89, 1.41, -0.04], "Si201": [-3.64, 0.11, 0.95], "O223": [-2.59, -0.64, -2.47], "Si17": [-1.35, 1.26, 3.12], "Si214": [-2.83, 2.67, 0.18], "C3": [-0.89, 3.05, 2.76], "O261": [-2.37, 3.75, -0.95], "C13": [-3.09, 0.68, 2.65], "O269": [-0.53, -0.07, -4.1], "Si20": [0.85, 3.51, 3.18], "Si208": [-0.99, 4.54, -1.34], "O265": [-2.57, -3.21, -2.82], "O273": [-0.04, 4.74, -0.01], "O280": [1.93, -0.4, -4.92], "O271": [-3.49, 3.68, 1.27], "O239": [1.84, -3.44, -3.97], "O272": [3.86, -1.85, -3.84], "C35": [0.85, 3.49, 5.08]}}, "other_routes_in_r²SCAN": ["Its top lies 0.17 eV over the given one's, and in it Si195–N283 also breaks.", "Its top lies 0.17 eV over the given one's."], "run_times": ["r²SCAN relaxation in our DFT code (282 atoms): 48 s on 16 vCPUs (AMD EPYC).", "r²SCAN single point with a search for lower states in our DFT code, 5 runs (281 to 285 atoms): 93 to 199 s each on 16 vCPUs (AMD EPYC, Intel Xeon).", "sketches of the reaction's routes from a model of springs: 4 s on 2 vCPUs (AMD EPYC).", "searches for saddles and their ends with a learned potential, and not DFT (285 atoms): 76 s on one shared H100.", "r²SCAN single point in our DFT code, 3 runs (285 atoms): 36 to 122 s each on 16 vCPUs (Intel Xeon).", "r²SCAN relaxation of a reaction's end in our DFT code, 7 runs (281 to 285 atoms): 62 to 160 s each on 16 vCPUs (AMD EPYC, Intel Xeon).", "search of the reaction's routes with the learned potential PET-MAD (285 atoms): 1,321 s on 16 vCPUs (AMD EPYC).", "r²SCAN elastic band in our DFT code, 3 runs (285 atoms): 1,495 to 2,841 s each on 16 vCPUs (Intel Xeon).", "HSE06 relaxation in our DFT code (282 atoms): 221 s on 16 vCPUs (AMD EPYC).", "HSE06 single point with a search for lower states in our DFT code (282 atoms): 29 s on one H200.", "HSE06 relaxation of a reaction's end in our DFT code, 2 runs (285 atoms): 496 to 687 s each on 16 vCPUs (AMD EPYC, Intel Xeon).", "HSE06 elastic band in our DFT code (285 atoms): 2,587 s on 32 vCPUs (AMD EPYC).", "HSE06 single point with a search for lower states in our DFT code, 3 runs (285 atoms): 529 to 918 s each on 32 vCPUs (AMD EPYC, Intel Xeon).", "HSE06 relaxation of a reaction's end in our DFT code (281 atoms): 15 s on one H100.", "HSE06 single point with a search for lower states in our DFT code (281 atoms): 30 s on one H100.", "HISS single point with a search for lower states in our DFT code, 3 runs (285 atoms): 486 to 1,201 s each on 32 vCPUs (AMD EPYC, Intel Xeon).", "HISS single point with a search for lower states in our DFT code (282 atoms): 53 s on one H200.", "HISS single point with a search for lower states in our DFT code (281 atoms): 45 s on one H100.", "RPBE single point with a search for lower states in our DFT code, 5 runs (281 to 285 atoms): 65 to 205 s each on 16 vCPUs (AMD EPYC, AMD EPYC 9755, Intel Xeon).", "r²SCAN+rVV10 single point with a search for lower states in our DFT code, 5 runs (281 to 285 atoms): 80 to 219 s each on 16 vCPUs (AMD EPYC, Intel Xeon).", "r²SCAN displacements of hydrogen in our DFT code, 3 runs (285 atoms): 234 to 404 s each on 16 vCPUs (Intel Xeon)."]}